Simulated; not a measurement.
{"formula": "Y4Sn2Ge", "space_group": "C2/m", "property": "band gap", "method": {"name": "HSE06, without phonons or spin–orbit coupling", "program": "dft", "known_error": "In our tests HSE06 closed several narrow gaps, of up to 0.3 eV, and an optical one of 0.75 eV. A zero can also be false where the real crystal has a lower symmetry."}, "caution": "The crystal's structure or ground state is in some doubt; see the notes after the results.", "values": {"band_gap_eV": 0.0, "sizes_of_the_largest_moments_within_atomic_spheres_μB": {"Y": 0.14}}, "structure": {"cell": {"a": 11.536, "b": 4.563, "c": 8.657, "beta": 121.57}, "sites": [["Y", "4i", 0.0842, 0, 0.3718], ["Y", "4i", 0.3242, 0, 0.924], ["Sn", "4i", 0.3579, 0, 0.3364], ["Ge", "2a", 0, 0, 0]], "relaxed_in": "r²SCAN", "starting_structure": "a calculated one from the Alexandria database"}, "ground_state": {"method": "r²SCAN", "program": "dft", "energy_above_hull_meV_per_atom": 94, "band_gap_eV": 0.0, "band_gap_with_spin_orbit_eV": 0.0, "magnetic_order": "ferromagnetic", "kind_of_order_is_decided_in_this_method": false}, "notes_on_the_results": {"notes": ["Neither spin has a gap at the Fermi level in HSE06.", "The remaining notes are on the crystal's structure and ground state.", "DFT often gives a metal weak moments that the real one lacks, so this one's may not be real."]}, "run_times": {"this_property": ["HSE06 single point with band energies (7 atoms, 100 k-points, bands at 10 k-points, spin-polarised): 1.8 min on 16 vCPUs (AMD EPYC)."]}}